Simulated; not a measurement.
{"formula": "BaPd4Ga6", "space_group": "P-6m2", "property": "optical response and colour of a metal", "method": {"name": "r²SCAN", "program": "dft", "known_error": "In our tests on 21 metals, its reflectance near 633 nm missed the measured one by 4 percentage points in the median, but by 19 to 28 in copper, TiN and AuAl₂, and in an earlier test by 38 in VN."}, "notes": ["The spectrum is that of independent particles, without local fields or spin–orbit coupling. The free electrons' damping isn't calculated, but taken as 0.1 eV. The transitions between bands are smeared by 0.1 eV, and their lifetimes, which would smooth peaks and dips, are left out.", "A reflectance is a flat surface's at normal incidence, and the colour is that of its mirror reflection in daylight. They and ε are means over polarisations. The film is free-standing and has that mean ε, and the sunlight is AM1.5G. The sphere is far smaller than the wavelength, and a value for a range is a mean over photon energy.", "The lowest plasmon is taken as the first energy at which ε₁ rises through zero with an ε₂ under 2, or under 5 if that zero is sharp. The strongest peak of energy loss can lie far higher. Over 8 eV ε₁ often grazes zero, so the plasmon can be many eV wide, and another zero could have counted. Its energy hasn't been tested against measurement."], "structure": {"cell": {"a": 7.39, "c": 4.159}, "sites": [["Ba", "1a", 0, 0, 0], ["Pd", "1c", "1/3", "2/3", 0], ["Pd", "3k", 0.793, 0.207, 0.5], ["Ga", "3j", 0.5354, 0.4646, 0], ["Ga", "3k", 0.2037, 0.7963, 0.5]], "relaxed_in": "r²SCAN", "starting_structure": "a calculated one from the Alexandria database"}, "values": {"unscreened_plasma_energy_of_free_electrons_eV": 5.01, "least_unscreened_plasma_energy_over_polarisations_eV": 4.0, "polarisation_of_plasmon_and_onset": "along c", "lowest_plasmon_eV": 12.66, "interband_onset_eV": null, "reflectance_percent": {"450 nm": 54, "550 nm": 68, "633 nm": 71, "650 nm": 71}, "permittivity_at_633_nm": {"ε1": -14, "ε2": 16}, "interband_ε2": {"0.5 eV": 106, "0.75 eV": 80, "1 eV": 49, "1.25 eV": 29, "1.5 eV": 25, "2 eV": 15, "3 eV": 9.2, "5 eV": 6.2}, "plasmonic_quality_−ε1/ε2_at_633_nm": 0.88, "colour_CIELAB": {"L*": 86, "a*": -1, "b*": 12, "C*": 12}, "sunlight_absorbed_by_an_opaque_piece_percent": 30, "daylight_through_a_10_nm_film_percent": 30, "width_of_hyperbolic_range_eV": 0.0, "absorption_of_a_small_sphere_in_water_um2_per_um3": {"400 to 700 nm": 22, "700 to 1350 nm": 3.4}, "mean_interband_ε2_from_800_to_2500_nm": 55}, "ground_state": {"method": "r²SCAN", "program": "dft", "energy_above_hull_meV_per_atom": 56, "magnetic_order": "none"}, "notes_on_the_results": {"notes": ["The free electrons' plasma energy is 5.01 eV (4.0 across c and 6.6 along c). The plasmon is given for light polarised along c, where the crystal conducts best. That polarisation's ε₁ first rises through zero at 3.07 eV, but with an ε₂ of 6.6 that is too damped to count as a plasmon. The lowest zero that is sharp, or has little loss, is the plasmon at 12.66 eV.", "For light polarised along c, the ε₂ of the transitions between bands is already over 1 at 0.3 eV, the lowest energy that is looked at, so no onset is given. A clear window, in which it stays under 1 just above the plasmon, is looked for only where the plasmon lies under 5 eV.", "At 633 nm, depending on the polarisation, it reflects 68% across c and 77% along c, a contrast of 9 points.", "The absorption of a small sphere of it in water has no strong, clear peak between 0.5 and 5 eV, but rises to 78 μm² per μm³ by 5 eV. The sphere's plasmon needs ε₁ near −3.5 and a small ε₂.", "From 3.07 eV to 3.42 eV, ε₁ is negative for one polarisation and positive for another. But to count as hyperbolic it has to be larger in size than ε₂ in both, and no such range is 0.05 eV wide. Within that stretch it comes nearest at 3.20 eV, where ε is −4.6 + 9.0i across c and 0.87 + 8.0i along c."]}, "run_times": {"this_property": ["r²SCAN single point with independent-particle optics (11 atoms, 396 k-points, 166 bands, k·p interpolation between the k-points): 2.2 min on 4 vCPUs (AMD EPYC)."]}}